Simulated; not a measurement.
{"formula": "Cu3VTe3S", "space_group": "R3m", "property": "point defect", "of": {"defect": "Te on S's site"}, "method": {"name": "r²SCAN supercell at one k-point, searched from several starting structures in PBEsol, corrected for its size, and set against HSE06's band edges", "program": "VASP 6.6.1, with our DFT code for the band edges and the permittivity, and pydefect 0.10.1 for the correction"}, "notes": ["Charges from +2 to −2 were calculated, in a supercell of 48 atoms whose images lie 9.9 Å apart. There, at one mean-value k-point, away from Γ, VASP relaxed 15 defect structures with PBEsol, and then, with r²SCAN, the best at each charge that the defect held. A relaxation stops, often at its first step in the second functional, once it is predicted to gain under 4 meV more in the first or 8 meV in the second, and that gain is counted. One that runs out of steps may have up to 50 meV left. The size correction (after Kumagai and Oba) uses a static permittivity of 9.6 to 10.3 by axis.", "An electron that might trap itself beside it wasn't sought. Only the nearest neighbours are listed, so longer bonds may be left out.", "The remaining notes are on the crystal's structure and ground state.", "r²SCAN puts Cu's and Ag's filled d levels too high, so such a compound's gap is typically 0.6 to 1.1 eV too narrow, and can close."], "caution": "Some of these results are doubtful; see the notes after them.", "values": {"host_band_gap_eV": 1.05, "stable_charges": [0], "transition_levels": [], "formation_energy_with_fermi_level_at_valence_band_top_eV": {"0": 0.02}, "formation_energy_with_fermi_level_in_mid_gap_eV": 0.02, "growth_for_these_energies": {"favours_the_defect": "most", "chemical_potentials_from_elements_at_0_K_eV": {"Te": -0.12, "S": -0.96}, "in_equilibrium_with": ["solid Cu₃VTe₄ from the Materials Project", "solid Cu₃VTeS₃ from our own calculations"]}}, "structure": {"cell": {"a": 8.055, "c": 10.308}, "sites": [["Cu", "9b", 0.1599, 0.8401, 0], ["V", "3a", 0, 0, 0.1677], ["Te", "9b", 0.1727, 0.8273, 0.2496], ["S", "3a", 0, 0, 0.9538]], "relaxed_in": "r²SCAN", "starting_structure": "a calculated one, made by putting other elements into a structure from the Materials Project or the Crystallography Open Database and relaxing it with the learned potential PET-OMat"}, "ground_state": {"method": "r²SCAN", "program": "our DFT code", "energy_above_hull_meV_per_atom": 3, "magnetic_order": "none"}, "notes_on_the_results": {"notes": ["Aligned by the mean electrostatic potential, HSE06's valence-band top lies 0.32 eV below r²SCAN's, and its conduction-band bottom 0.13 eV above r²SCAN's, whose gap is 0.60 eV with the supercell's settings. These values leave out spin–orbit coupling, which narrows the ground state's gap by 0.04 eV. Unless it is said below, a deep level stays put while those edges move, so its depth changes by that edge's shift.", "The defect is neutral at every Fermi level, with no level in the gap.", "At a charge of 0, it has 3 Cu at 2.53 Å and 1 V at 2.56 Å, where S had 1 V at 2.20 Å and 3 Cu at 2.28 Å, and lies 0.4 Å off the site.", "These energies put the crystal 3 meV per atom above its competing phases of other formulas, which is within the functional's error, so it is taken as level with them, which narrows the chemical potentials' range or fixes them.", "The supercell's shape and volume were held, and the strain around this Te reaches its images, so the formation energies may be too high or too low."], "on_the_method": {"known_error": "This sort of defect wasn't checked systematically, but donors' levels deeper than 0.1 eV were 0.4 eV from measured ones on average, and anion vacancies' 0.6 eV; formation energies were 0.5 eV off for Schottky and Frenkel pairs, nearly all in halides, and a like calculation of neutral oxygen vacancies was 0.8 eV off."}}, "run_times": {"this_property": ["Our DFT code, HSE06 single point with band energies (8 atoms, 108 k-points, bands at 5 k-points): 1.9 min on 16 vCPUs (Intel Xeon).", "Our DFT code, HSE06 single point (8 atoms, 108 k-points): 52 s on 16 vCPUs (Intel Xeon).", "Our DFT code, r²SCAN single point with band energies (8 atoms, 108 k-points, bands at 4 k-points): 13 s on 4 vCPUs (Intel Xeon).", "Our DFT code, r²SCAN DFPT Γ-point phonons, permittivity and Born charges with their ground state (8 atoms, 112 k-points, 250-point k-mesh for the density and further k-points of its own for the field's response): 66 s on 16 vCPUs (AMD EPYC).", "pydefect, finite-size charge corrections, 12 runs: 2 to 4 s each on 4 vCPUs, summing to 34 s.", "Its runs, timed or not, include those on the perfect crystal, and any on an element, but not those behind its hull of competing phases."]}}